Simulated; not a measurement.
{"formula": "YCuPb", "space_group": "P6_3mc", "property": "relaxed structure and formation energy", "method": {"name": "r²SCAN", "program": "dft", "known_error": "On alloys and other crystals with few anions or none in our tests, it missed measured formation enthalpies by 0.05 eV per atom and volumes by 1.5% on average. Its competing phases and elements may have used one too. Put on one zero, their energies agreed within 0.13 meV per atom in nine of ten, but about one magnetic run in fifty ended in another state."}, "notes": ["A learned potential took the relaxation's first steps, and DFT finished it. No distortion of lower symmetry was looked for, except any that an order of spins or orbitals brings, so the crystal may be unstable against one.", "The values with spin–orbit coupling rest on a further run, with no atom moved. All the others leave it out.", "The hull is built from a list of measured and predicted phases of these elements, in the same method. Most of those were relaxed by a learned potential and then loosely by DFT, which in a few left the potential's cell as it was.", "In our tests the cohesive energies of 22 transition metals missed by 0.4 eV per atom on average, and a compound carries its elements' errors in proportion.", "Without spin–orbit coupling, which lowers free atoms of Tl, Pb, Bi and Po, the cohesive energy is too high.", "The states at the Fermi level are averaged over about 0.1 eV.", "The formation energy is relative to hcp Y (ferromagnetic in r²SCAN, unlike the real metal; the moments lower it by about 40 meV per atom), fcc Cu and fcc Pb.", "A real form can lie above another if it is made at high pressure or temperature. DFT can also misrank two forms, as r²SCAN puts rutile above anatase, and hcp Co above bcc."], "values": {"formation_energy_eV_per_atom": -0.511, "energy_above_hull_meV_per_atom": 21, "cohesive_energy_eV_per_atom": 4.12, "band_gap_eV": 0.0, "states_at_fermi_level_per_eV_per_atom": 0.12, "unenhanced_sommerfeld_coefficient_mJ_per_K2_per_mol_of_atoms": 0.29, "density_g_per_cm3": 8.89, "volume_Å3_per_atom": 22.4, "magnetic_order": "none", "formation_energy_with_spin_orbit_eV_per_atom": -0.519, "band_gap_with_spin_orbit_eV": 0.0, "states_at_fermi_level_with_spin_orbit_per_eV_per_atom": 0.12, "dimensions_of_bonding": 3, "is_polar": true, "nearest_neighbours_Å": {"Cu–Pb": 2.74, "Y–Cu": 2.93}, "neighbours": {"Y": "6 Cu (3 at 2.93 and 3 at 3.59 Å), 6 Pb (3 at 3.14 and 3 at 3.31 Å) and 2 Y at 3.70 Å", "Cu": "4 Pb (3 at 2.74 and 1 at 2.97 Å) and 6 Y (3 at 2.93 and 3 at 3.59 Å)", "Pb": "4 Cu (3 at 2.74 and 1 at 2.97 Å) and 6 Y (3 at 3.14 and 3 at 3.31 Å)"}, "lowest_mixture_of_other_formulas": [{"formula": "Y5Pb4", "space_group": "Pnma", "share_of_atoms": 0.5, "formation_energy_eV_per_atom": -0.76, "structure_is_from": "the Materials Project"}, {"formula": "Cu", "share_of_atoms": 0.333}, {"formula": "YPb2", "space_group": "Cmcm", "share_of_atoms": 0.167, "formation_energy_eV_per_atom": -0.511, "structure_is_from": "the Materials Project"}], "energy_above_that_mixture_meV_per_atom": -46}, "structure": {"cell": {"a": 4.579, "c": 7.4}, "sites": [["Y", "2a", 0, 0, 0], ["Cu", "2b", "1/3", "2/3", 0.1717], ["Pb", "2b", "1/3", "2/3", 0.7702]], "relaxed_in": "r²SCAN", "before_relaxation": {"source": "a calculated one from the Materials Project", "space_group": "P6_3mc", "cell": {"a": 4.579, "c": 7.402}, "sites": [["Y", "2a", 0, 0, 0], ["Cu", "2b", "1/3", "2/3", 0.1727], ["Pb", "2b", "1/3", "2/3", 0.7704]]}}, "notes_on_the_results": {"notes": ["The crystal lies 21 meV per atom above another structure of this formula, one built by analogy with a form of YAuPb, in space group F-43m. That structure has a formation energy of −0.532 eV per atom and 23.2 Å³ per atom, and is listed with 3 atoms in its primitive cell. On its own mesh of k-points, that structure's gap is zero in r²SCAN.", "The relaxed crystal is itself among the listed phases, one from the Materials Project, and the Materials Project or the COD lists a sample in its space group.", "No lower state came from starting with parallel spins.", "Its electrons could fill whole bands, but these overlap the next by at least 0.87 eV."]}, "run_times": {"relaxation_and_ground_state": ["r²SCAN single point, 5 runs (6 atoms): from 9 s (320 k-points, light settings) to 19 s (320 k-points, spin-polarised, light settings) on 4 vCPUs (AMD EPYC), summing to 69 s.", "r²SCAN relaxation (6 atoms, 320 k-points, 4 steps): 17 s on 4 vCPUs (AMD EPYC).", "r²SCAN single point with band energies (6 atoms, 486 k-points, bands at 138 k-points): 22 s on 4 vCPUs (AMD EPYC).", "r²SCAN single point with density of states (6 atoms, 196 k-points, 1,568-point k-mesh for the density of states): 20 s on 4 vCPUs (AMD EPYC).", "r²SCAN+SOC single point with density of states (6 atoms, 196 k-points, 1,568-point k-mesh for the density of states): 13 s on 16 vCPUs (AMD EPYC).", "Together these used 12 vCPU-minutes."]}}